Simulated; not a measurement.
{"formula": "Y2Ir2ZnAl", "space_group": "Ibam", "property": "orbital make-up of the electronic states", "method": {"name": "r²SCAN, with Löwdin's projections of the states", "program": "our DFT code", "known_error": "In our tests on 61 crystals, our DFT code and VASP agreed within 0.05 eV on a centre and 1 point on a share nine times in ten, but another choice of orbitals often changes a share by 10 to 60% of itself, and typically moves a centre by 0.1 eV, or by 0.3 for an early metal's d and 0.7 for a metal's p."}, "notes": ["Our DFT code projects the states on free atoms' orbitals, made orthogonal by Löwdin's method, and our own script averages over energy, so counts and shares are approximate.", "A shell's centre is the mean energy of the middle 80% of its filled states, over all its element's atoms, and its marks are the means around their 10% and 90% points. Its count includes its share of the bonds, so a formally empty shell has one too.", "In our tests against measurement (in arXiv:1505.05245 and arXiv:2007.11150), r²SCAN put the d states of Zn and Cd 1.6 to 3.2 eV too high.", "Energies are from the Fermi level, and states are counted down to −12 eV, or −17 for Y 4d, Zn 3d and Al 3p. A shell may have gaps between its marks, so its centre is a mean and needn't be a level. Weight in a distant band can pull a mark far out, and the centre too.", "Densities of states are of both spins, and are converged to about 5%, except beside narrow peaks and in dips. Those at the Fermi level are averaged over about 0.1 eV, so beside a steep edge they take in its tail.", "The rest of the states lies in shells that aren't named, such as most elements' outer s, or in no orbital, as between the atoms. Most metals' empty p shells aren't projected on, so their neighbours' counts and shares take in part of that weight.", "The d shell of Y is wide enough to take in part of the neighbours' states, so its weight in the filled states and at the Fermi level can be too high.", "These states are calculated without spin–orbit coupling, which would split Ir 5d."], "values": {"filled_shells": {"Y 4d": {"electrons_per_atom": 2.0, "centre_eV": -2.46, "lower_mark_eV": -5.1, "upper_mark_eV": -0.4}, "Ir 5d": {"electrons_per_atom": 8.3, "centre_eV": -2.68, "lower_mark_eV": -4.2, "upper_mark_eV": -1.5}, "Zn 3d": {"electrons_per_atom": 9.9, "centre_eV": -7.4, "lower_mark_eV": -7.6, "upper_mark_eV": -6.9}, "Al 3p": {"electrons_per_atom": 2.2, "centre_eV": -4.11, "lower_mark_eV": -7.2, "upper_mark_eV": -0.6}}, "states_at_the_fermi_level_per_eV_per_atom": 0.55, "mean_states_per_eV_per_atom_in_ranges_from_the_fermi_level": {"−1.5 to 0 eV": 0.48, "−0.3 to 0 eV": 0.53, "0 to 0.3 eV": 0.54, "0 to 1.5 eV": 0.56}, "shares_at_the_fermi_level_percent": {"Y 4d": 37, "Ir 5d": 22, "Al 3p": 16, "the rest": 25}, "states_at_the_fermi_level_per_eV_per_atom_of_its_element": {"Y 4d": 0.6, "Ir 5d": 0.37, "Zn 3d": 0.011, "Al 3p": 0.52}}, "structure": {"cell": {"a": 5.711, "b": 14.11, "c": 5.751}, "sites": [["Y", "8j", 0.2361, 0.1719, 0], ["Ir", "8j", 0.2324, 0.3861, 0], ["Zn", "4a", 0, 0, 0.25], ["Al", "4b", 0.5, 0, 0.25]], "relaxed_in": "r²SCAN", "starting_structure": "a calculated one from the Alexandria database"}, "ground_state": {"method": "r²SCAN", "program": "our DFT code", "energy_above_hull_meV_per_atom": 45, "magnetic_order": "none"}, "notes_on_the_results": {"notes": ["Within 1.5 eV of the Fermi level the density of states, per eV and atom and averaged over about 0.1 eV, is highest (0.79) at −1.40 eV. Within 1.5 eV of the Fermi level it is lowest (0.22) at −0.70 eV."]}, "run_times": {"this_property": ["Our DFT code, r²SCAN single point with density of states (12 atoms, 7×7×7 k-mesh, 13×13×13 k-mesh for the density of states): 45 s on 16 vCPUs (AMD EPYC)."]}}